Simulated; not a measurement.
{"material": "amorphous Ta₀.₉Hf₀.₁O₂.₄₅ on GaN", "family": "amorphous insulators on GaN and silicon carbide", "design": {"channel": "GaN", "host": "Ta", "guest": "Hf", "share": 0.1, "nitrogen": 0}, "what": "one periodic stack of amorphous Ta₀.₉Hf₀.₁O₂.₄₅ and GaN(0001), with two interfaces", "formula": "Ga120Hf3Ta26H18N120O80", "method": "Quenched from the melt with the learned potential PET-MAD, and partly relaxed in r²SCAN with the channel's inner planes held. The barriers use this stack's line-up, HSE06 edges for the channel, and dielectric-dependent PBE0 edges for the vibrating glass. The channel is two mirrored halves, whose backs are capped with hydrogen and face each other across a gap.", "check_against_measurements": {"summary": "Barriers for holes were compared with 18 photoemission values from three groups, mostly of simple oxides on GaN. A change of insulator within one group's values was 0.63 eV off, against 1.03 eV for predicting no change, but among the metal oxides alone it was hardly better than predicting no change. Barriers for electrons failed the same check (1.6 eV off, no better than no change), and oxynitrides, the interface's own dipole and the other properties are unchecked.", "properties": {"barrier for holes": {"bar": "missed, with an error in a change of 0.63 eV, where 0.5 was allowed and predicting no change gives 1.03", "least_change_taken_as_resolved": "0.65 eV"}}, "failed": {"barrier for electrons": "an error in a change of 1.63 eV, against a bar of 0.50 and 1.60 for predicting no change"}}, "known_limit": "Against 12 measured cases on GaN and SiC, ten of this method's conduction edges were within about 0.8 eV, as often high as low. MgO's was about 3 eV too low, and that of an oxide of Al and Ti 1.5 eV too high. So a change in the barrier for electrons between insulators was no better than predicting none.", "caveats": ["By our own rule, a cell is partly crystallised if its cations' strongest Bragg peak is over half a perfect crystal's. Glassy ones have 0.15 to 0.4 of it, and some lie between.", "The hybrid's gaps of these glasses can miss those of real films by about 2 eV either way. Silica's is 9.9 eV against a measured 8.9 (Afanas'ev and Stesmans, 2000), and MgO's barriers on GaN are 2.3 eV for holes and 0.1 for electrons, against a measured 1.2 and 2.8 (Supardan and colleagues, 2019)."], "against_photoemission": "This very pair wasn't compared. In the check's Ta₂O₅ on GaN, the insulator's conduction edge over the channel's valence edge is 0.78 eV above one group's measured value, and the barrier for holes is 0.44 eV above one group's measured value. This design may miss by another amount.", "quench_ps": 13.8, "partly_crystallised": false, "strongest_bragg_peak_of_the_cations": 0.29, "barriers_ev": {"electrons": 1.254, "holes": 1.222}, "r2scan_gap_at_one_k_point_ev": 2.318, "largest_force_left_ev_angstrom": 0.056, "structure_from_learned_potential": {"lattice_angstrom": [[9.567, 5.524, 0.0], [-9.567, 5.524, 0.0], [0.0, 0.0, 46.627]], "sites_fractional": [["Ga", 0.998, 0.501, 0.6021], ["Ga", 0.1654, 0.8355, 0.6005], ["Ga", 0.9971, 0.9988, 0.6025], ["Ga", 0.1666, 0.3354, 0.6012], ["Ga", 0.3312, 0.6698, 0.6012], ["Ga", 0.3305, 0.167, 0.602], ["Ga", 0.4968, 0.5015, 0.6015], ["Ga", 0.666, 0.835, 0.6016], ["Ga", 0.4999, 0.0023, 0.602], ["Ga", 0.6662, 0.3373, 0.6027], ["Ga", 0.8286, 0.6659, 0.6018], ["Ga", 0.8329, 0.1699, 0.6009], ["N", 0.1631, 0.6676, 0.5877], ["N", 0.3336, 0.003, 0.5876], ["N", 0.1628, 0.1651, 0.5883], ["N", 0.3326, 0.5039, 0.5879], ["N", 0.5008, 0.8361, 0.5881], ["N", 0.4975, 0.3335, 0.5887], ["N", 0.6625, 0.6671, 0.5877], ["N", 0.8335, 0.0024, 0.5883], ["N", 0.6641, 0.1698, 0.5883], ["N", 0.8311, 0.5016, 0.5878], ["N", 0.9964, 0.8325, 0.5883], ["N", 0.0013, 0.3355, 0.5877], ["Ga", 0.1658, 0.6663, 0.546], ["Ga", 0.3338, 0.0008, 0.546], ["Ga", 0.166, 0.1661, 0.5463], ["Ga", 0.3335, 0.5007, 0.5461], ["Ga", 0.5004, 0.8338, 0.5462], ["Ga", 0.5, 0.3331, 0.5465], ["Ga", 0.6661, 0.6666, 0.5461], ["Ga", 0.8337, 0.0004, 0.5463], ["Ga", 0.666, 0.1672, 0.5464], ["Ga", 0.8331, 0.5002, 0.5463], ["Ga", 0.9992, 0.8331, 0.5462], ["Ga", 0.0005, 0.3339, 0.5461], ["N", 0.0, 0.5, 0.5323], ["N", 0.1667, 0.8333, 0.5323], ["N", 0.0, 0.0, 0.5323], ["N", 0.1667, 0.3333, 0.5323], ["N", 0.3333, 0.6667, 0.5323], ["N", 0.3333, 0.1667, 0.5323], ["N", 0.5, 0.5, 0.5323], ["N", 0.6667, 0.8333, 0.5323], ["N", 0.5, 0.0, 0.5323], ["N", 0.6667, 0.3333, 0.5323], ["N", 0.8333, 0.6667, 0.5323], ["N", 0.8333, 0.1667, 0.5323], ["Ga", 0.0, 0.5, 0.4903], ["Ga", 0.1667, 0.8333, 0.4903], ["Ga", 0.0, 0.0, 0.4903], ["Ga", 0.1667, 0.3333, 0.4903], ["Ga", 0.3333, 0.6667, 0.4903], ["Ga", 0.3333, 0.1667, 0.4903], ["Ga", 0.5, 0.5, 0.4903], ["Ga", 0.6667, 0.8333, 0.4903], ["Ga", 0.5, 0.0, 0.4903], ["Ga", 0.6667, 0.3333, 0.4903], ["Ga", 0.8333, 0.6667, 0.4903], ["Ga", 0.8333, 0.1667, 0.4903], ["N", 0.1667, 0.6667, 0.4766], ["N", 0.3333, 1.0, 0.4766], ["N", 0.1667, 0.1667, 0.4766], ["N", 0.3333, 0.5, 0.4766], ["N", 0.5, 0.8333, 0.4766], ["N", 0.5, 0.3333, 0.4766], ["N", 0.6667, 0.6667, 0.4766], ["N", 0.8333, 1.0, 0.4766], ["N", 0.6667, 0.1667, 0.4766], ["N", 0.8333, 0.5, 0.4766], ["N", 0.0, 0.8333, 0.4766], ["N", 1.0, 0.3333, 0.4766], ["Ga", 0.1667, 0.6667, 0.4346], ["Ga", 0.3333, 1.0, 0.4346], ["Ga", 0.1667, 0.1667, 0.4346], ["Ga", 0.3333, 0.5, 0.4346], ["Ga", 0.5, 0.8333, 0.4346], ["Ga", 0.5, 0.3333, 0.4346], ["Ga", 0.6667, 0.6667, 0.4346], ["Ga", 0.8333, 1.0, 0.4346], ["Ga", 0.6667, 0.1667, 0.4346], ["Ga", 0.8333, 0.5, 0.4346], ["Ga", 0.0, 0.8333, 0.4346], ["Ga", 1.0, 0.3333, 0.4346], ["N", 0.0, 0.5, 0.4209], ["N", 0.1667, 0.8333, 0.4209], ["N", 0.0, 0.0, 0.4209], ["N", 0.1667, 0.3333, 0.4209], ["N", 0.3333, 0.6667, 0.4209], ["N", 0.3333, 0.1667, 0.4209], ["N", 0.5, 0.5, 0.4209], ["N", 0.6667, 0.8333, 0.4209], ["N", 0.5, 0.0, 0.4209], ["N", 0.6667, 0.3333, 0.4209], ["N", 0.8333, 0.6667, 0.4209], ["N", 0.8333, 0.1667, 0.4209], ["Ga", 0.0, 0.5, 0.3789], ["Ga", 0.1667, 0.8333, 0.3789], ["Ga", 0.0, 0.0, 0.3789], ["Ga", 0.1667, 0.3333, 0.3789], ["Ga", 0.3333, 0.6667, 0.3789], ["Ga", 0.3333, 0.1667, 0.3789], ["Ga", 0.5, 0.5, 0.3789], ["Ga", 0.6667, 0.8333, 0.3789], ["Ga", 0.5, 0.0, 0.3789], ["Ga", 0.6667, 0.3333, 0.3789], ["Ga", 0.8333, 0.6667, 0.3789], ["Ga", 0.8333, 0.1667, 0.3789], ["N", 0.1667, 0.6667, 0.3652], ["N", 0.3333, 1.0, 0.3652], ["N", 0.1667, 0.1667, 0.3652], ["N", 0.3333, 0.5, 0.3652], ["N", 0.5, 0.8333, 0.3652], ["N", 0.5, 0.3333, 0.3652], ["N", 0.6667, 0.6667, 0.3652], ["N", 0.8333, 1.0, 0.3652], ["N", 0.6667, 0.1667, 0.3652], ["N", 0.8333, 0.5, 0.3652], ["N", 0.0, 0.8333, 0.3652], ["N", 1.0, 0.3333, 0.3652], ["H", 0.3333, 1.0, 0.3433], ["H", 0.1667, 0.1667, 0.3433], ["H", 0.3333, 0.5, 0.3433], ["H", 0.5, 0.8333, 0.3433], ["H", 0.6667, 0.6667, 0.3433], ["H", 0.6667, 0.1667, 0.3433], ["H", 0.8333, 0.5, 0.3433], ["H", 0.0, 0.8333, 0.3433], ["H", 1.0, 0.3333, 0.3433], ["Ga", 0.0035, 0.5046, 0.0005], ["Ga", 0.1742, 0.8382, 0.9983], ["Ga", 0.0001, 0.0032, 0.0007], ["Ga", 0.166, 0.3336, 0.0008], ["Ga", 0.3351, 0.6671, 0.0009], ["Ga", 0.3343, 0.167, 0.0007], ["Ga", 0.5014, 0.5016, 0.0014], ["Ga", 0.6686, 0.8365, 0.0029], ["Ga", 0.5025, 0.9991, 0.0008], ["Ga", 0.6658, 0.3309, 0.001], ["Ga", 0.8301, 0.6663, 0.9976], ["Ga", 0.8308, 0.1658, 0.0001], ["N", 0.1703, 0.6718, 0.0141], ["N", 0.3369, 0.0032, 0.0139], ["N", 0.1678, 0.1676, 0.0143], ["N", 0.3333, 0.5002, 0.0143], ["N", 0.4992, 0.8322, 0.0151], ["N", 0.5009, 0.3342, 0.0142], ["N", 0.6678, 0.6673, 0.0141], ["N", 0.8349, 0.003, 0.0152], ["N", 0.6673, 0.1662, 0.015], ["N", 0.8335, 0.5019, 0.0125], ["N", 0.0013, 0.8328, 0.0112], ["N", 0.9991, 0.3341, 0.013], ["Ga", 0.1677, 0.6681, 0.0556], ["Ga", 0.3339, 0.0003, 0.0556], ["Ga", 0.167, 0.1668, 0.0559], ["Ga", 0.3334, 0.5003, 0.0559], ["Ga", 0.4996, 0.8332, 0.0562], ["Ga", 0.5, 0.3331, 0.0559], ["Ga", 0.6672, 0.6665, 0.0558], ["Ga", 0.8338, 0.0009, 0.0563], ["Ga", 0.6668, 0.1662, 0.0561], ["Ga", 0.8333, 0.5006, 0.0551], ["Ga", 0.0003, 0.8328, 0.0545], ["Ga", 0.9997, 0.3332, 0.0554], ["N", 0.0, 0.5, 0.0694], ["N", 0.1667, 0.8333, 0.0694], ["N", 0.0, 0.0, 0.0694], ["N", 0.1667, 0.3333, 0.0694], ["N", 0.3333, 0.6667, 0.0694], ["N", 0.3333, 0.1667, 0.0694], ["N", 0.5, 0.5, 0.0694], ["N", 0.6667, 0.8333, 0.0694], ["N", 0.5, 0.0, 0.0694], ["N", 0.6667, 0.3333, 0.0694], ["N", 0.8333, 0.6667, 0.0694], ["N", 0.8333, 0.1667, 0.0694], ["Ga", 0.0, 0.5, 0.1114], ["Ga", 0.1667, 0.8333, 0.1114], ["Ga", 0.0, 0.0, 0.1114], ["Ga", 0.1667, 0.3333, 0.1114], ["Ga", 0.3333, 0.6667, 0.1114], ["Ga", 0.3333, 0.1667, 0.1114], ["Ga", 0.5, 0.5, 0.1114], ["Ga", 0.6667, 0.8333, 0.1114], ["Ga", 0.5, 0.0, 0.1114], ["Ga", 0.6667, 0.3333, 0.1114], ["Ga", 0.8333, 0.6667, 0.1114], ["Ga", 0.8333, 0.1667, 0.1114], ["N", 0.1667, 0.6667, 0.1251], ["N", 0.3333, 1.0, 0.1251], ["N", 0.1667, 0.1667, 0.1251], ["N", 0.3333, 0.5, 0.1251], ["N", 0.5, 0.8333, 0.1251], ["N", 0.5, 0.3333, 0.1251], ["N", 0.6667, 0.6667, 0.1251], ["N", 0.8333, 1.0, 0.1251], ["N", 0.6667, 0.1667, 0.1251], ["N", 0.8333, 0.5, 0.1251], ["N", 0.0, 0.8333, 0.1251], ["N", 1.0, 0.3333, 0.1251], ["Ga", 0.1667, 0.6667, 0.1671], ["Ga", 0.3333, 1.0, 0.1671], ["Ga", 0.1667, 0.1667, 0.1671], ["Ga", 0.3333, 0.5, 0.1671], ["Ga", 0.5, 0.8333, 0.1671], ["Ga", 0.5, 0.3333, 0.1671], ["Ga", 0.6667, 0.6667, 0.1671], ["Ga", 0.8333, 1.0, 0.1671], ["Ga", 0.6667, 0.1667, 0.1671], ["Ga", 0.8333, 0.5, 0.1671], ["Ga", 0.0, 0.8333, 0.1671], ["Ga", 1.0, 0.3333, 0.1671], ["N", 0.0, 0.5, 0.1808], ["N", 0.1667, 0.8333, 0.1808], ["N", 0.0, 0.0, 0.1808], ["N", 0.1667, 0.3333, 0.1808], ["N", 0.3333, 0.6667, 0.1808], ["N", 0.3333, 0.1667, 0.1808], ["N", 0.5, 0.5, 0.1808], ["N", 0.6667, 0.8333, 0.1808], ["N", 0.5, 0.0, 0.1808], ["N", 0.6667, 0.3333, 0.1808], ["N", 0.8333, 0.6667, 0.1808], ["N", 0.8333, 0.1667, 0.1808], ["Ga", 0.0, 0.5, 0.2228], ["Ga", 0.1667, 0.8333, 0.2228], ["Ga", 0.0, 0.0, 0.2228], ["Ga", 0.1667, 0.3333, 0.2228], ["Ga", 0.3333, 0.6667, 0.2228], ["Ga", 0.3333, 0.1667, 0.2228], ["Ga", 0.5, 0.5, 0.2228], ["Ga", 0.6667, 0.8333, 0.2228], ["Ga", 0.5, 0.0, 0.2228], ["Ga", 0.6667, 0.3333, 0.2228], ["Ga", 0.8333, 0.6667, 0.2228], ["Ga", 0.8333, 0.1667, 0.2228], ["N", 0.1667, 0.6667, 0.2365], ["N", 0.3333, 1.0, 0.2365], ["N", 0.1667, 0.1667, 0.2365], ["N", 0.3333, 0.5, 0.2365], ["N", 0.5, 0.8333, 0.2365], ["N", 0.5, 0.3333, 0.2365], ["N", 0.6667, 0.6667, 0.2365], ["N", 0.8333, 1.0, 0.2365], ["N", 0.6667, 0.1667, 0.2365], ["N", 0.8333, 0.5, 0.2365], ["N", 0.0, 0.8333, 0.2365], ["N", 1.0, 0.3333, 0.2365], ["H", 0.3333, 1.0, 0.2584], ["H", 0.1667, 0.1667, 0.2584], ["H", 0.3333, 0.5, 0.2584], ["H", 0.5, 0.8333, 0.2584], ["H", 0.6667, 0.6667, 0.2584], ["H", 0.6667, 0.1667, 0.2584], ["H", 0.8333, 0.5, 0.2584], ["H", 0.0, 0.8333, 0.2584], ["H", 1.0, 0.3333, 0.2584], ["O", 0.6942, 0.8464, 0.6409], ["O", 0.303, 0.333, 0.8505], ["O", 0.6794, 0.364, 0.6432], ["Ta", 0.3135, 0.3476, 0.6696], ["O", 0.2707, 0.4612, 0.7984], ["Ta", 0.9849, 0.6636, 0.7023], ["O", 0.9974, 0.9035, 0.8529], ["O", 0.9709, 0.4765, 0.6404], ["O", 0.3592, 0.8071, 0.9175], ["O", 0.3483, 0.6752, 0.9606], ["O", 0.0982, 0.5592, 0.7922], ["O", 0.3063, 0.1622, 0.642], ["O", 0.93, 0.6859, 0.7392], ["O", 0.6479, 0.277, 0.7797], ["O", 0.4038, 0.7858, 0.6967], ["O", 0.464, 0.1042, 0.9186], ["Ta", 0.8639, 0.0361, 0.9354], ["Ta", 0.1738, 0.0115, 0.6669], ["O", 0.6798, 0.8623, 0.8451], ["O", 0.4793, 0.9843, 0.6415], ["O", 0.5237, 0.9878, 0.9618], ["O", 0.8218, 0.9754, 0.6936], ["O", 0.5563, 0.5897, 0.8528], ["O", 0.3067, 0.7394, 0.8265], ["O", 0.7571, 0.0722, 0.8034], ["O", 0.9511, 0.3108, 0.6924], ["O", 0.1247, 0.4801, 0.9095], ["O", 0.8068, 0.4299, 0.8241], ["Ta", 0.04, 0.8176, 0.8816], ["O", 0.6501, 0.5459, 0.804], ["O", 0.2013, 0.3441, 0.6398], ["O", 0.4925, 0.4812, 0.6416], ["O", 0.8252, 0.5038, 0.6879], ["O", 0.6658, 0.9964, 0.9188], ["Ta", 0.8398, 0.3264, 0.6637], ["O", 0.794, 0.6615, 0.6407], ["O", 0.5552, 0.6916, 0.918], ["O", 0.227, 0.8715, 0.9599], ["O", 0.9991, 0.8302, 0.6859], ["O", 0.1451, 0.6687, 0.6826], ["Hf", 0.7955, 0.1306, 0.7115], ["O", 0.0321, 0.4272, 0.8509], ["O", 0.1058, 0.6267, 0.7318], ["O", 0.4166, 0.2874, 0.7994], ["O", 0.1095, 0.9121, 0.7691], ["O", 0.3234, 0.6104, 0.7475], ["Ta", 0.6459, 0.1649, 0.936], ["O", 0.1323, 0.9685, 0.9115], ["Ta", 0.4847, 0.4244, 0.8731], ["O", 0.9914, 0.707, 0.8037], ["Ta", 0.0826, 0.7347, 0.7674], ["O", 0.488, 0.4816, 0.9615], ["O", 0.7914, 0.6551, 0.9584], ["O", 0.1892, 0.345, 0.9611], ["O", 0.4919, 0.3846, 0.6883], ["O", 0.3242, 0.1778, 0.9606], ["O", 0.0428, 0.542, 0.9624], ["Hf", 0.0398, 0.9282, 0.8093], ["O", 0.2802, 0.7969, 0.7722], ["O", 0.2603, 0.9077, 0.877], ["O", 0.3209, 0.6974, 0.6396], ["O", 0.63, 0.0228, 0.7424], ["Ta", 0.3111, 0.6543, 0.7879], ["O", 0.6478, 0.2894, 0.9626], ["O", 0.6703, 0.8488, 0.9638], ["O", 0.6103, 0.4878, 0.9047], ["O", 0.7024, 0.6718, 0.688], ["Ta", 0.2643, 0.3009, 0.8122], ["O", 0.2859, 0.9643, 0.6879], ["Ta", 0.7098, 0.1448, 0.7721], ["O", 0.8228, 0.1858, 0.6395], ["O", 0.9837, 0.0347, 0.9628], ["Ta", 0.2607, 0.6184, 0.7104], ["Ta", 0.6673, 0.0261, 0.8421], ["O", 0.1875, 0.8669, 0.6399], ["Ta", 0.3355, 0.8436, 0.6621], ["O", 0.8222, 0.8699, 0.9167], ["Hf", 0.9521, 0.3172, 0.8885], ["Ta", 0.6153, 0.3683, 0.8107], ["Ta", 0.7252, 0.67, 0.9228], ["Ta", 0.3543, 0.9184, 0.8403], ["O", 0.5113, 0.7221, 0.7961], ["O", 0.8615, 0.6858, 0.8964], ["O", 0.8079, 0.1708, 0.8616], ["Ta", 0.6527, 0.5023, 0.6663], ["O", 0.8086, 0.1539, 0.9602], ["O", 0.0408, 0.6762, 0.8571], ["O", 0.7888, 0.2932, 0.9112], ["O", 0.8243, 0.8292, 0.803], ["O", 0.1048, 0.7258, 0.9149], ["Ta", 0.525, 0.8235, 0.9367], ["Ta", 0.0, 0.5458, 0.828], ["O", 0.9939, 0.9703, 0.6432], ["O", 0.8681, 0.2394, 0.7507], ["Ta", 0.6505, 0.7193, 0.8184], ["O", 0.235, 0.9699, 0.8228], ["O", 0.6869, 0.1856, 0.6888], ["Ta", 0.3343, 0.3353, 0.9438], ["O", 0.9766, 0.1728, 0.9092], ["O", 0.552, 0.3288, 0.8508], ["O", 0.2816, 0.4746, 0.6925], ["O", 0.0992, 0.1349, 0.8065], ["Ta", 0.2817, 0.9412, 0.9219], ["O", 0.5111, 0.9574, 0.8667], ["Ta", 0.1754, 0.6269, 0.9339], ["O", 0.3398, 0.3443, 0.904], ["O", 0.5237, 0.0476, 0.8187], ["O", 0.1925, 0.1716, 0.6878], ["Ta", 0.8159, 0.844, 0.6674]]}, "structure_after_r2scan": {"lattice_angstrom": [[9.567, 5.524, 0.0], [-9.567, 5.524, 0.0], [0.0, 0.0, 46.627]], "sites_fractional": [["Ga", 0.9973, 0.4976, 0.6024], ["Ga", 0.1656, 0.8332, 0.6004], ["Ga", 0.9974, 0.9968, 0.6028], ["Ga", 0.1669, 0.3331, 0.6012], ["Ga", 0.3312, 0.6675, 0.6009], ["Ga", 0.3305, 0.1644, 0.602], ["Ga", 0.4973, 0.4993, 0.6015], ["Ga", 0.6664, 0.8327, 0.6017], ["Ga", 0.5001, 0.9999, 0.6019], ["Ga", 0.6662, 0.3348, 0.6026], ["Ga", 0.8287, 0.6635, 0.6017], ["Ga", 0.8332, 0.1674, 0.6008], ["N", 0.1624, 0.6649, 0.5878], ["N", 0.3339, 0.0008, 0.5877], ["N", 0.1631, 0.1628, 0.5883], ["N", 0.3331, 0.5017, 0.5879], ["N", 0.5014, 0.8342, 0.588], ["N", 0.4976, 0.3313, 0.5887], ["N", 0.6628, 0.6651, 0.5877], ["N", 0.8339, 0.9999, 0.5884], ["N", 0.6645, 0.1678, 0.5883], ["N", 0.8313, 0.4993, 0.5879], ["N", 0.9967, 0.8309, 0.5883], ["N", 0.0016, 0.3333, 0.5877], ["Ga", 0.1655, 0.666, 0.5461], ["Ga", 0.3339, 0.0006, 0.5461], ["Ga", 0.1659, 0.1658, 0.5464], ["Ga", 0.3336, 0.5004, 0.5461], ["Ga", 0.5006, 0.8337, 0.5462], ["Ga", 0.5, 0.3329, 0.5465], ["Ga", 0.6661, 0.6665, 0.5461], ["Ga", 0.8338, 0.0, 0.5463], ["Ga", 0.666, 0.1671, 0.5464], ["Ga", 0.8332, 0.5, 0.5463], ["Ga", 0.9992, 0.833, 0.5463], ["Ga", 0.0006, 0.3338, 0.5462], ["N", 0.0, 0.5, 0.5323], ["N", 0.1667, 0.8333, 0.5323], ["N", 0.0, 0.0, 0.5323], ["N", 0.1667, 0.3333, 0.5323], ["N", 0.3333, 0.6667, 0.5323], ["N", 0.3333, 0.1667, 0.5323], ["N", 0.5, 0.5, 0.5323], ["N", 0.6667, 0.8333, 0.5323], ["N", 0.5, 0.0, 0.5323], ["N", 0.6667, 0.3333, 0.5323], ["N", 0.8333, 0.6667, 0.5323], ["N", 0.8333, 0.1667, 0.5323], ["Ga", 0.0, 0.5, 0.4903], ["Ga", 0.1667, 0.8333, 0.4903], ["Ga", 0.0, 0.0, 0.4903], ["Ga", 0.1667, 0.3333, 0.4903], ["Ga", 0.3333, 0.6667, 0.4903], ["Ga", 0.3333, 0.1667, 0.4903], ["Ga", 0.5, 0.5, 0.4903], ["Ga", 0.6667, 0.8333, 0.4903], ["Ga", 0.5, 0.0, 0.4903], ["Ga", 0.6667, 0.3333, 0.4903], ["Ga", 0.8333, 0.6667, 0.4903], ["Ga", 0.8333, 0.1667, 0.4903], ["N", 0.1667, 0.6667, 0.4766], ["N", 0.3333, 1.0, 0.4766], ["N", 0.1667, 0.1667, 0.4766], ["N", 0.3333, 0.5, 0.4766], ["N", 0.5, 0.8333, 0.4766], ["N", 0.5, 0.3333, 0.4766], ["N", 0.6667, 0.6667, 0.4766], ["N", 0.8333, 1.0, 0.4766], ["N", 0.6667, 0.1667, 0.4766], ["N", 0.8333, 0.5, 0.4766], ["N", 0.0, 0.8333, 0.4766], ["N", 1.0, 0.3333, 0.4766], ["Ga", 0.1667, 0.6667, 0.4346], ["Ga", 0.3333, 1.0, 0.4346], ["Ga", 0.1667, 0.1667, 0.4346], ["Ga", 0.3333, 0.5, 0.4346], ["Ga", 0.5, 0.8333, 0.4346], ["Ga", 0.5, 0.3333, 0.4346], ["Ga", 0.6667, 0.6667, 0.4346], ["Ga", 0.8333, 1.0, 0.4346], ["Ga", 0.6667, 0.1667, 0.4346], ["Ga", 0.8333, 0.5, 0.4346], ["Ga", 0.0, 0.8333, 0.4346], ["Ga", 1.0, 0.3333, 0.4346], ["N", 0.0, 0.5, 0.4209], ["N", 0.1667, 0.8333, 0.4209], ["N", 0.0, 0.0, 0.4209], ["N", 0.1667, 0.3333, 0.4209], ["N", 0.3333, 0.6667, 0.4209], ["N", 0.3333, 0.1667, 0.4209], ["N", 0.5, 0.5, 0.4209], ["N", 0.6667, 0.8333, 0.4209], ["N", 0.5, 0.0, 0.4209], ["N", 0.6667, 0.3333, 0.4209], ["N", 0.8333, 0.6667, 0.4209], ["N", 0.8333, 0.1667, 0.4209], ["Ga", 0.0, 0.5, 0.3789], ["Ga", 0.1667, 0.8333, 0.3789], ["Ga", 0.0, 0.0, 0.3789], ["Ga", 0.1667, 0.3333, 0.3789], ["Ga", 0.3333, 0.6667, 0.3789], ["Ga", 0.3333, 0.1667, 0.3789], ["Ga", 0.5, 0.5, 0.3789], ["Ga", 0.6667, 0.8333, 0.3789], ["Ga", 0.5, 0.0, 0.3789], ["Ga", 0.6667, 0.3333, 0.3789], ["Ga", 0.8333, 0.6667, 0.3789], ["Ga", 0.8333, 0.1667, 0.3789], ["N", 0.1667, 0.6667, 0.3652], ["N", 0.3333, 1.0, 0.3652], ["N", 0.1667, 0.1667, 0.3652], ["N", 0.3333, 0.5, 0.3652], ["N", 0.5, 0.8333, 0.3652], ["N", 0.5, 0.3333, 0.3652], ["N", 0.6667, 0.6667, 0.3652], ["N", 0.8333, 1.0, 0.3652], ["N", 0.6667, 0.1667, 0.3652], ["N", 0.8333, 0.5, 0.3652], ["N", 0.0, 0.8333, 0.3652], ["N", 1.0, 0.3333, 0.3652], ["H", 0.3333, 1.0, 0.3433], ["H", 0.1667, 0.1667, 0.3433], ["H", 0.3333, 0.5, 0.3433], ["H", 0.5, 0.8333, 0.3433], ["H", 0.6667, 0.6667, 0.3433], ["H", 0.6667, 0.1667, 0.3433], ["H", 0.8333, 0.5, 0.3433], ["H", 0.0, 0.8333, 0.3433], ["H", 1.0, 0.3333, 0.3433], ["Ga", 0.0043, 0.5042, 1.0], ["Ga", 0.175, 0.8384, 0.9977], ["Ga", 0.0008, 0.0029, 0.0007], ["Ga", 0.167, 0.3337, 0.0004], ["Ga", 0.3358, 0.6667, 0.0007], ["Ga", 0.3348, 0.1669, 0.0006], ["Ga", 0.5022, 0.5012, 0.001], ["Ga", 0.6694, 0.8359, 0.0027], ["Ga", 0.5031, 0.9986, 0.0002], ["Ga", 0.6663, 0.3302, 0.0003], ["Ga", 0.8308, 0.6659, 0.9973], ["Ga", 0.8313, 0.1654, 0.9998], ["N", 0.171, 0.6718, 0.0137], ["N", 0.3376, 0.0028, 0.0135], ["N", 0.1684, 0.1678, 0.0142], ["N", 0.3344, 0.5002, 0.0141], ["N", 0.5, 0.832, 0.0148], ["N", 0.5021, 0.334, 0.0139], ["N", 0.6686, 0.6669, 0.0139], ["N", 0.8353, 0.0029, 0.015], ["N", 0.6676, 0.1658, 0.0146], ["N", 0.8342, 0.5012, 0.0121], ["N", 0.0022, 0.8325, 0.011], ["N", 0.9999, 0.3339, 0.0128], ["Ga", 0.1677, 0.6681, 0.0554], ["Ga", 0.334, 0.0002, 0.0554], ["Ga", 0.167, 0.167, 0.0558], ["Ga", 0.3335, 0.5002, 0.0558], ["Ga", 0.4996, 0.8332, 0.0561], ["Ga", 0.5003, 0.3331, 0.0557], ["Ga", 0.6672, 0.6664, 0.0557], ["Ga", 0.8338, 0.0011, 0.0562], ["Ga", 0.6668, 0.1663, 0.0558], ["Ga", 0.8333, 0.5004, 0.0549], ["Ga", 0.0004, 0.8327, 0.0544], ["Ga", 0.9997, 0.3331, 0.0552], ["N", 0.0, 0.5, 0.0694], ["N", 0.1667, 0.8333, 0.0694], ["N", 0.0, 0.0, 0.0694], ["N", 0.1667, 0.3333, 0.0694], ["N", 0.3333, 0.6667, 0.0694], ["N", 0.3333, 0.1667, 0.0694], ["N", 0.5, 0.5, 0.0694], ["N", 0.6667, 0.8333, 0.0694], ["N", 0.5, 0.0, 0.0694], ["N", 0.6667, 0.3333, 0.0694], ["N", 0.8333, 0.6667, 0.0694], ["N", 0.8333, 0.1667, 0.0694], ["Ga", 0.0, 0.5, 0.1114], ["Ga", 0.1667, 0.8333, 0.1114], ["Ga", 0.0, 0.0, 0.1114], ["Ga", 0.1667, 0.3333, 0.1114], ["Ga", 0.3333, 0.6667, 0.1114], ["Ga", 0.3333, 0.1667, 0.1114], ["Ga", 0.5, 0.5, 0.1114], ["Ga", 0.6667, 0.8333, 0.1114], ["Ga", 0.5, 0.0, 0.1114], ["Ga", 0.6667, 0.3333, 0.1114], ["Ga", 0.8333, 0.6667, 0.1114], ["Ga", 0.8333, 0.1667, 0.1114], ["N", 0.1667, 0.6667, 0.1251], ["N", 0.3333, 1.0, 0.1251], ["N", 0.1667, 0.1667, 0.1251], ["N", 0.3333, 0.5, 0.1251], ["N", 0.5, 0.8333, 0.1251], ["N", 0.5, 0.3333, 0.1251], ["N", 0.6667, 0.6667, 0.1251], ["N", 0.8333, 1.0, 0.1251], ["N", 0.6667, 0.1667, 0.1251], ["N", 0.8333, 0.5, 0.1251], ["N", 0.0, 0.8333, 0.1251], ["N", 1.0, 0.3333, 0.1251], ["Ga", 0.1667, 0.6667, 0.1671], ["Ga", 0.3333, 1.0, 0.1671], ["Ga", 0.1667, 0.1667, 0.1671], ["Ga", 0.3333, 0.5, 0.1671], ["Ga", 0.5, 0.8333, 0.1671], ["Ga", 0.5, 0.3333, 0.1671], ["Ga", 0.6667, 0.6667, 0.1671], ["Ga", 0.8333, 1.0, 0.1671], ["Ga", 0.6667, 0.1667, 0.1671], ["Ga", 0.8333, 0.5, 0.1671], ["Ga", 0.0, 0.8333, 0.1671], ["Ga", 1.0, 0.3333, 0.1671], ["N", 0.0, 0.5, 0.1808], ["N", 0.1667, 0.8333, 0.1808], ["N", 0.0, 0.0, 0.1808], ["N", 0.1667, 0.3333, 0.1808], ["N", 0.3333, 0.6667, 0.1808], ["N", 0.3333, 0.1667, 0.1808], ["N", 0.5, 0.5, 0.1808], ["N", 0.6667, 0.8333, 0.1808], ["N", 0.5, 0.0, 0.1808], ["N", 0.6667, 0.3333, 0.1808], ["N", 0.8333, 0.6667, 0.1808], ["N", 0.8333, 0.1667, 0.1808], ["Ga", 0.0, 0.5, 0.2228], ["Ga", 0.1667, 0.8333, 0.2228], ["Ga", 0.0, 0.0, 0.2228], ["Ga", 0.1667, 0.3333, 0.2228], ["Ga", 0.3333, 0.6667, 0.2228], ["Ga", 0.3333, 0.1667, 0.2228], ["Ga", 0.5, 0.5, 0.2228], ["Ga", 0.6667, 0.8333, 0.2228], ["Ga", 0.5, 0.0, 0.2228], ["Ga", 0.6667, 0.3333, 0.2228], ["Ga", 0.8333, 0.6667, 0.2228], ["Ga", 0.8333, 0.1667, 0.2228], ["N", 0.1667, 0.6667, 0.2365], ["N", 0.3333, 1.0, 0.2365], ["N", 0.1667, 0.1667, 0.2365], ["N", 0.3333, 0.5, 0.2365], ["N", 0.5, 0.8333, 0.2365], ["N", 0.5, 0.3333, 0.2365], ["N", 0.6667, 0.6667, 0.2365], ["N", 0.8333, 1.0, 0.2365], ["N", 0.6667, 0.1667, 0.2365], ["N", 0.8333, 0.5, 0.2365], ["N", 0.0, 0.8333, 0.2365], ["N", 1.0, 0.3333, 0.2365], ["H", 0.3333, 1.0, 0.2584], ["H", 0.1667, 0.1667, 0.2584], ["H", 0.3333, 0.5, 0.2584], ["H", 0.5, 0.8333, 0.2584], ["H", 0.6667, 0.6667, 0.2584], ["H", 0.6667, 0.1667, 0.2584], ["H", 0.8333, 0.5, 0.2584], ["H", 0.0, 0.8333, 0.2584], ["H", 1.0, 0.3333, 0.2584], ["O", 0.6944, 0.8397, 0.641], ["O", 0.299, 0.3262, 0.8505], ["O", 0.6783, 0.3571, 0.643], ["Ta", 0.3133, 0.3388, 0.6693], ["O", 0.2637, 0.4566, 0.7985], ["Ta", 0.9818, 0.6541, 0.7019], ["O", 0.0023, 0.894, 0.8516], ["O", 0.9676, 0.4658, 0.6406], ["O", 0.3616, 0.8005, 0.9165], ["O", 0.3502, 0.6729, 0.9603], ["O", 0.0948, 0.5532, 0.791], ["O", 0.3055, 0.1558, 0.642], ["O", 0.925, 0.6742, 0.7387], ["O", 0.6289, 0.2647, 0.7786], ["O", 0.4022, 0.7757, 0.6961], ["O", 0.4653, 0.0998, 0.9178], ["Ta", 0.865, 0.0323, 0.9354], ["Ta", 0.173, 0.0043, 0.6672], ["O", 0.6658, 0.8496, 0.8438], ["O", 0.4795, 0.9794, 0.6414], ["O", 0.5249, 0.9856, 0.9613], ["O", 0.8184, 0.9685, 0.6939], ["O", 0.5559, 0.5803, 0.8503], ["O", 0.3104, 0.7361, 0.8254], ["O", 0.7734, 0.0788, 0.8027], ["O", 0.9432, 0.2976, 0.6933], ["O", 0.1267, 0.4731, 0.9084], ["O", 0.801, 0.4197, 0.8221], ["Ta", 0.0429, 0.8071, 0.8804], ["O", 0.6516, 0.544, 0.8002], ["O", 0.2011, 0.3373, 0.6396], ["O", 0.4933, 0.4764, 0.6415], ["O", 0.8231, 0.4938, 0.6876], ["O", 0.6666, 0.9922, 0.9184], ["Ta", 0.8364, 0.315, 0.664], ["O", 0.7944, 0.6547, 0.6406], ["O", 0.5561, 0.6881, 0.9172], ["O", 0.2291, 0.8704, 0.9592], ["O", 0.9986, 0.8241, 0.6857], ["O", 0.1436, 0.6616, 0.6821], ["Hf", 0.783, 0.1191, 0.7128], ["O", 0.0274, 0.4147, 0.8494], ["O", 0.1008, 0.6162, 0.7309], ["O", 0.4104, 0.289, 0.7989], ["O", 0.1056, 0.9005, 0.7681], ["O", 0.3196, 0.5997, 0.7467], ["Ta", 0.6465, 0.1616, 0.9354], ["O", 0.1371, 0.9618, 0.9095], ["Ta", 0.4837, 0.4181, 0.8719], ["O", 0.9901, 0.7005, 0.8038], ["Ta", 0.0773, 0.7218, 0.767], ["O", 0.4907, 0.4814, 0.9611], ["O", 0.7945, 0.6521, 0.958], ["O", 0.1911, 0.3467, 0.9606], ["O", 0.4912, 0.3761, 0.6878], ["O", 0.3261, 0.1783, 0.9606], ["O", 0.0448, 0.5349, 0.9617], ["Hf", 0.0415, 0.9216, 0.8083], ["O", 0.2759, 0.7874, 0.7708], ["O", 0.2606, 0.8925, 0.875], ["O", 0.3208, 0.6929, 0.6393], ["O", 0.6175, 0.0007, 0.7432], ["Ta", 0.311, 0.6475, 0.7865], ["O", 0.6509, 0.2885, 0.9617], ["O", 0.6722, 0.8454, 0.9635], ["O", 0.6126, 0.4868, 0.903], ["O", 0.704, 0.6652, 0.6882], ["Ta", 0.2564, 0.2954, 0.8123], ["O", 0.286, 0.9572, 0.688], ["Ta", 0.6838, 0.123, 0.7734], ["O", 0.821, 0.1765, 0.6394], ["O", 0.9851, 0.0303, 0.9626], ["Ta", 0.2575, 0.6089, 0.7094], ["Ta", 0.6772, 0.0227, 0.8398], ["O", 0.1881, 0.8618, 0.6398], ["Ta", 0.3365, 0.8388, 0.662], ["O", 0.8227, 0.8667, 0.9164], ["Hf", 0.9528, 0.3082, 0.8877], ["Ta", 0.6097, 0.3649, 0.8089], ["Ta", 0.727, 0.6664, 0.9225], ["Ta", 0.3594, 0.9163, 0.8379], ["O", 0.5116, 0.7158, 0.7934], ["O", 0.8644, 0.683, 0.8964], ["O", 0.8221, 0.1544, 0.8611], ["Ta", 0.6529, 0.4964, 0.6662], ["O", 0.8086, 0.1502, 0.9599], ["O", 0.0333, 0.6593, 0.8568], ["O", 0.788, 0.2847, 0.9095], ["O", 0.8244, 0.8266, 0.8026], ["O", 0.1082, 0.7184, 0.9143], ["Ta", 0.5268, 0.8194, 0.9364], ["Ta", 0.994, 0.533, 0.8268], ["O", 0.9935, 0.9647, 0.6434], ["O", 0.8397, 0.2306, 0.7511], ["Ta", 0.6481, 0.7108, 0.8161], ["O", 0.2436, 0.9719, 0.8209], ["O", 0.68, 0.1744, 0.6886], ["Ta", 0.336, 0.3346, 0.9436], ["O", 0.9806, 0.1695, 0.9097], ["O", 0.5486, 0.3208, 0.8493], ["O", 0.2812, 0.4663, 0.6919], ["O", 0.0964, 0.1259, 0.8055], ["Ta", 0.2839, 0.9336, 0.9209], ["O", 0.523, 0.9908, 0.8634], ["Ta", 0.1773, 0.618, 0.9332], ["O", 0.3432, 0.3411, 0.9038], ["O", 0.5285, 0.0244, 0.8119], ["O", 0.1919, 0.164, 0.6879], ["Ta", 0.8155, 0.8389, 0.6679]]}, "definitions": "The barrier for holes is the channel's valence edge less the insulator's, and that for electrons is the insulator's conduction edge less the channel's. By our own rule, the glass's valence edge passes over one filled level for every 20 anions, which in oxides usually puts it 0.2 to 0.7 eV under the highest, and with nitrogen can put it further. Its conduction edge passes over up to as many empty levels that are spread over fewer than ten atoms.", "run_times": ["r²SCAN and HSE06 on the channel's crystal (4 atoms): 11 s on 16 vCPUs (Intel Xeon).", "melt, quench and vibrations of the glass with PET-MAD, 6 runs (100 atoms): 1,590 to 1,985 s each on 4 vCPUs (AMD EPYC).", "r²SCAN relaxation of the glass in the DFT code, 6 runs (100 atoms): 165 to 435 s each on 16 vCPUs (AMD EPYC, Intel Xeon).", "levels of the glass in the DFT code, once with HSE06 and twice with dielectric-dependent PBE0, 6 runs (100 atoms): 236 to 501 s each on 16 vCPUs (AMD EPYC).", "melt and quench of the insulator on the channel with PET-MAD, 10 runs (277 atoms): 744 to 1,832 s each on 16 vCPUs (AMD EPYC, Intel Xeon).", "r²SCAN relaxation of the stack in the DFT code, 10 runs (367 atoms): 449 to 983 s each on 16 vCPUs (AMD EPYC, Intel Xeon)."]}